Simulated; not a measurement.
{"formula": "Ba3BiRuIrO9", "space_group": "Cc", "property": "band gap and magnetic moments under pressure", "method": {"name": "r²SCAN, from cells of slightly less and more volume with the shape and atoms relaxed, at 0 K", "program": "dft", "known_error": "In our tests of r²SCAN on nine mostly stiff crystals without moments, the gap's dE/d ln V was on average 1.0 eV from the measured one and its dE/dP 7 meV per GPa, though a soft crystal's error per GPa can be many times that, and those tests say nothing of a magnet's slopes."}, "notes": ["The slopes leave out spin–orbit coupling, which can change them.", "The remaining notes are on the crystal's structure and ground state.", "The magnetic orders were compared without spin–orbit coupling, which is strong on Ru, and can change which is lowest.", "r²SCAN can choose the wrong magnetic order, or give one to a crystal that really has none."], "caution": "Some of these results are doubtful; see the notes after them.", "values": {"gap_slope_with_pressure_meV_per_GPa": null, "gap_slope_with_log_volume_eV": null, "least_direct_gap_slope_with_log_volume_eV": -0.61, "log_moment_slope_with_log_volume": 2.0, "hydrostatic_bulk_modulus_GPa": 115}, "structure": {"cell": {"a": 5.957, "b": 10.276, "c": 14.764, "beta": 91.84}, "sites": [["Ba", "4a", 0, 0.0054, 0], ["Ba", "4a", 0.0025, 0.3323, 0.3447], ["Ba", "4a", 0.4892, 0.1651, 0.1525], ["Bi", "4a", 0.4943, 0.4992, 0.2481], ["Ru", "4a", 0.0117, 0.3349, 0.9165], ["Ir", "4a", 0.4823, 0.1657, 0.5851], ["O", "4a", 0.0329, 0.1764, 0.8482], ["O", "4a", 0.1915, 0.4062, 0.1798], ["O", "4a", 0.2254, 0.0921, 0.6513], ["O", "4a", 0.2325, 0.2607, 0.0105], ["O", "4a", 0.2635, 0.2401, 0.4894], ["O", "4a", 0.2613, 0.4087, 0.8544], ["O", "4a", 0.3032, 0.0908, 0.3295], ["O", "4a", 0.4608, 0.3273, 0.6594], ["O", "4a", 0.4993, 0.0081, 0.4999]], "relaxed_in": "r²SCAN", "starting_structure": "a calculated one from the Materials Project"}, "ground_state": {"method": "r²SCAN", "program": "dft", "energy_above_hull_meV_per_atom": 11, "band_gap_eV": 0.39, "band_gap_with_spin_orbit_eV": 0.36, "magnetic_order": "antiferromagnetic"}, "notes_on_the_results": {"notes": ["With 1% less and more volume (steps of 0.01 in ln V), and the shape and atoms relaxed, in the same magnetic order, the pressure changes by +1.18 and −1.12 GPa, which is a bulk modulus of 115 GPa. Each 1% of volume changes a by 0.37%, b by 0.36% and c by 0.28%, and the angles too.", "The r²SCAN gap changes by −3 meV when squeezed and by −8 meV when stretched. Those make no single slope, as the bottom of the conduction bands moves to another k-point when squeezed. The squeezed side alone gives a dE/d ln V of 0.26 eV and the stretched side −0.77, and neither counts as a result.", "The least direct gap changes by +5 meV when squeezed and by −8 meV when stretched, so its dE/d ln V is −0.61 eV and its dE/dP is 5.3 meV per GPa.", "The integral of the spin density's size, which is 0.18 μB per atom, changes by −1.84% when squeezed and by +2.16% when stretched, so d ln m/d ln V is 2.00.", "Its elastic constants didn't settle whether the structure is mechanically stable, and these results are for it with its symmetry kept.", "A slope of under 1 eV in the volume is within the method's error, so even its sign is unsure.", "The remaining notes are on the crystal's structure and ground state.", "The ground state's band edges weren't searched for again with spin–orbit coupling, so its gap with that may be too wide.", "Without a U, the gap in r²SCAN of a compound with moments on an open d shell can be several times too narrow."]}, "run_times": {"this_property": ["r²SCAN relaxation in a fixed cell, 11 runs (60 atoms, 60 k-points, spin-polarised): from 4.5 min (3 steps) to 13 min (9 steps) on 16 vCPUs (AMD EPYC), summing to 85 min.", "r²SCAN single point with band energies, 3 runs (60 atoms, 60 k-points, bands at 47 k-points, spin-polarised): 3.2 to 5.2 min each on 16 vCPUs (AMD EPYC), summing to 13 min.", "Together these used 26 vCPU-hours."]}}